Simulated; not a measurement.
{"formula": "Cu3Ga", "space_group": "Imm2", "property": "plasma frequency and Fermi velocity", "method": {"name": "r²SCAN", "program": "The DFT code and BoltzTraP2 26.3.1", "known_error": "In our tests on 28 metals, its plasma frequencies missed the measured ones by 13% in the median and were mostly too high, most of all in the magnets Fe and FeSn, at 1.7 and 2.6 times the measured."}, "notes": ["BoltzTraP2 interpolated the bands from 639 irreducible k-points. The sums over the Fermi surface are at 300 K, without spin–orbit coupling. The plasma frequency is Drude's, unscreened. All electrons are taken to have one mean free path λ, which isn't calculated. Correlations that make electrons heavier are left out."], "caution": "The crystal's structure or ground state is in some doubt; see the notes after the results.", "values": {"plasma_frequency_eV": 7.83, "rms_fermi_velocity_1e5_m_per_s": 10.5, "resistivity_times_mean_free_path_1e-16_ohm_m2": 8.69, "lowest_plasma_frequency_eV": 7.56, "highest_plasma_frequency_eV": 8.19, "resistivity_times_mean_free_path_along_best_axis_1e-16_ohm_m2": 7.73, "resistivity_times_mean_free_path_along_worst_axis_1e-16_ohm_m2": 9.94}, "structure": {"cell": {"a": 2.728, "b": 8.307, "c": 4.309}, "sites": [["Cu", "2a", 0, 0, 0], ["Cu", "4d", 0, 0.2506, 0.3684], ["Ga", "2b", 0, 0.5, 0.9972]], "relaxed_in": "r²SCAN", "starting_structure": "a calculated one from the Alexandria database"}, "ground_state": {"method": "r²SCAN", "program": "dft", "energy_above_hull_meV_per_atom": 32, "magnetic_order": "none"}, "notes_on_the_results": {"notes": ["The plasma frequency is 8.19 eV along a, 7.72 along c and 7.56 along b, with a root mean square of 7.83. On their own k-mesh, these sums have 0.26 states per eV and atom at the Fermi level.", "The resistivity times λ is 7.73 × 10⁻¹⁶ Ω m² along a, 8.68 along c and 9.94 along b, with a harmonic mean of 8.69.", "The remaining notes are on the crystal's structure and ground state.", "The crystal lies 32 meV per atom above another structure of this formula, one built by analogy with a form of Cu₃Al, in space group Pmmn."]}, "run_times": {"this_property": ["r²SCAN single point with band energies, 3 runs (4 atoms, 960 k-points): from 7 s (bands at 249 k-points) to 11 s (bands at 639 k-points) on 4 vCPUs (AMD EPYC), summing to 26 s.", "BoltzTraP2, band interpolation and Boltzmann transport, 2 runs (4 atoms, 3 bands): 7 s (249 irreducible k-points) and 8 s (639 irreducible k-points) on 4 vCPUs (AMD EPYC).", "Together these used 2.7 vCPU-minutes."]}}